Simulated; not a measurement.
{"property": "capture of carriers at a defect's level", "host": "zinc-blende GaAs", "formula": "GaAs", "space_group": "F-43m", "defect": "As on a site of Ga next to Si on a site of Ga", "symbol": "As_Ga–Si_Ga", "level": "(+3/+2)", "series": ["Capture at the levels of As_Ga–Si_Ga in zinc-blende GaAs", "Capture at the (+3/+2) level of As_Ga in zinc-blende GaAs, alone and with a neighbouring defect", "Capture at the (+3/+2) level of Si_Ga in zinc-blende GaAs, alone and with a neighbouring defect"], "method": "Every value is calculated by DFT, and not measured, in our plane-wave PAW DFT code. Each is under its method's name: the screened hybrid HSE06; DD-r²SCAN, which is r²SCAN with a share of 1/ε∞ = 0.086 of unscreened exact exchange; the middle-range hybrid HISS; or plain r²SCAN, whose gap is too narrow. The cell has 216 sites, on r²SCAN's lattice, with one mean-value k-point and smooth cutoffs centred on 300 eV (HSE06 and HISS) and 360 eV (DD-r²SCAN and r²SCAN). The defect's runs and the band edges take large frozen cores for As. Each charge's start came from a search of many sites, shapes and spins in r²SCAN and HSE06, on an earlier build. HSE06 relaxed those starts. To find two states that a downhill path joins, one charge's structure is then given the other charge and relaxed. Each method relaxed both states at those spins, and followed each along the line through the minima, with closed shells kept unpolarised. Lower electronic states were searched for at both minima's structures, and not at the other points. The points take a looser SCF tolerance than the default, which moved a test's energy by under 0.2 meV. Where the carrier leaves its orbital on the defect, the difference of the two curves is extended as a straight line. Levels have Kumagai and Oba's correction (Phys. Rev. B 89, 195205), and count from that method's own band edges. The ions beyond the cell are added, as a second vibration that a point charge displaces, to the relaxation energies, Huang–Rhys factors, light, barriers and cross-sections. Cross-sections follow Alkauskas, Yan and Van de Walle (Phys. Rev. B 90, 075202), on each method's anharmonic curves. All take HSE06's electron–phonon coupling with the bands within 26 meV of the edge, uncorrected for the cell's charge, and a point charge's Sommerfeld factor at HSE06's harmonic mean mass. That analysis is by our own code. There is no spin–orbit coupling, dispersion term, vibrational entropy or narrowing of the gap by vibrations.", "lab_check": {"result": "This kind missed most of the marks that were set before it was compared with measurements. Only its levels passed. The figures are HSE06's, mostly for Si, Ge and GaN, and no gate oxide or silicon nitride was checked.", "levels": "Passed in HSE06 and DD-r²SCAN, and missed in the other two. 55 of 57 were found, and missed by 0.13 eV on average (10% of the gap), and by up to 0.67. DD-r²SCAN's missed by 0.13, HISS's by 0.18 and r²SCAN's by 0.28. Differences within a host missed by 0.14 eV, which is 90% of their mean size, though those over 0.2 eV had the right sign in 93% of pairs. The only three in oxides (Ga₂O₃ and ZnO) were all about 0.4 eV too shallow (34 to 71% of their depth). HSE06's gaps of GaN and AlN are 8% too narrow, and the other hybrids' 5 to 16% too wide. Oxides' gaps may be further off.", "relaxation_energies": "Missed. 20 were too large by 0.17 eV on average (53% of the measured mean), as an offset and not a factor, and the other hybrids' were larger still. In GaN about 0.07 eV of that comes from how the measured ones are defined. Changes within a host were good to 28%, and those over 0.1 eV had the right sign in 96% of pairs. Ten phonon energies were 37% too low, largely as they leave out the ions beyond the cell.", "light": "Missed. All 16 energies were too low, by 0.45 eV on average (17%; DD-r²SCAN's missed by 12% and HISS's by 11%) and by up to 1.3 in ZnO, though changes over 0.2 eV within a host all had the right sign. Ten widths in GaN were within 11% on average, but their order was unreliable.", "cross_sections": "Missed badly. 30 of 44 got a value. The 16 that release under three times their relaxation energy were off by a median factor of 10, and by up to 10⁵. The other 14 were off by a median factor of about 6,000, and by up to 10¹⁰ or more, nearly all too low, as were all 7 at attractive centres.", "barriers": "Missed. The cross-sections' own had a value for only 11, which missed by 0.02 eV on average, or as much as their size. Of the 16 classical barriers on the curves, 8 were under 0.1 eV, and the rest were 0.12 to 2.3 eV. So a high barrier or a small cross-section here doesn't show that the real capture is slow."}, "known_error": "A random sample, of 69 levels of 25 defects, was repeated in HSE06 in a cell about twice as large, at one k-point. In gaps over 2 eV the levels moved by 0.3% of the gap on average, the relaxation energies by 1.5% of their mean and the barriers by 5% of theirs. In narrower gaps those were 1.3%, 7% and 27%, the last mostly in a few cases. Cross-sections typically moved under twofold, but at worst by over 10⁵ (in Ge). By the later, fuller set of those repeats, about one in nine distances between the minima, and one in seven Huang–Rhys factors, moved by 10% or more. Searching 26 crossings in all coordinates changed their barriers by about 20% of their mean, and lowered 5 by over 0.1 eV. In a small cell, VASP's HSE06 repeated 172 sums of the two relaxation energies to 0.3% of their mean in the wider gaps, and to 0.5% in the narrower. In one more it ended in another electronic state, and was 55% higher. A barrier that rests on an extended curve is rough. Searching 61 defects again, with three times the random moves, found a lower state at 7 of their 183 stable charges (4%).", "definitions": "Q is the mass-weighted distance along the straight line from the higher charge's minimum (x = 0) to the lower's (x = 1). A charge's relaxation energy is its energy at the other's structure above its own minimum. Its phonon energy is from the cell's curvature along Q about that minimum, and its Huang–Rhys factor counts the phonons in its relaxation. A barrier on the curves is the least classical energy at which the two states meet, with the carrier at its band's edge. Tunnelling or a crossing off the line can make a real activation energy far lower, and a repulsive centre's field adds to it. Marcus's is (released − λ)²/4λ, for the mean relaxation energy λ, where the two are within twofold. A capture is inverted if it releases more than the final charge's relaxation energy. Light's energies are vertical ones, between the level and that band's edge. They're given where they lie in the gap and both charges keep the carrier on the defect, and don't show that it glows. A width is at half height, for a Gaussian. It takes one vibration along the line for all those in the cell, and so is narrower than they would give wherever soft and stiff ones both take part. A cross-section is for direct capture by many phonons alone, into one final structure, and is the coefficient over √(3kT/m), with the density-of-states mass. It leaves out capture through excited or hydrogen-like states, other vibrations, Auger capture and light, so a real one can be far larger. The carrier is taken to be in its band, though many oxides trap holes by themselves. A host's atom between the sites, with an empty site beside it, has sometimes just swung aside by about 1 Å, with its bonds whole. A small v is a vacancy.", "notes_with_values_in_HSE06_unless_they_name_another_method": ["Some of these results are doubtful; see the notes after them."], "band_gap_eV": {"HSE06": 1.35, "DD-r²SCAN": 1.35, "HISS": 1.72, "r²SCAN": 0.96}, "level_above_valence_band_eV": {"HSE06": 0.15, "DD-r²SCAN": 0.08, "HISS": 0.32, "r²SCAN": -0.11}, "distance_between_the_minima_u½Å": {"HSE06": 2.54, "DD-r²SCAN": 2.55, "HISS": 2.79, "r²SCAN": 2.37}, "longest_move_of_an_atom_Å": {"HSE06": 0.15, "DD-r²SCAN": 0.15, "HISS": 0.17, "r²SCAN": 0.14}, "part_of_each_relaxation_energy_from_ions_beyond_the_cell_eV": 0.01, "states": [{"charge": 3, "net_spin_μB": 0, "structure_in_HSE06": "One As lies on a 4-fold site of Ga, with 4 As at 2.47 to 2.51 Å. One Si lies on a 4-fold site of Ga, with 4 As at 2.38 to 2.44 Å. Those two atoms are 4.01 Å apart.", "relaxation_energy_eV": {"HSE06": 0.2, "DD-r²SCAN": 0.2, "HISS": 0.26, "r²SCAN": 0.17}, "phonon_energy_meV": {"HSE06": 16, "DD-r²SCAN": 16, "HISS": 17, "r²SCAN": 16}, "Huang_Rhys_factor": {"HSE06": 12.0, "DD-r²SCAN": 12.0, "HISS": 15.0, "r²SCAN": 10.0}}, {"charge": 2, "net_spin_μB": 1, "structure_in_HSE06": "One As lies on a 4-fold site of Ga, with 4 As at 2.49 to 2.65 Å. One Si lies on a 4-fold site of Ga, with 4 As at 2.37 to 2.39 Å. Those two atoms are 4.09 Å apart.", "relaxation_energy_eV": {"HSE06": 0.19, "DD-r²SCAN": 0.19, "HISS": 0.22, "r²SCAN": 0.17}, "phonon_energy_meV": {"HSE06": 15, "DD-r²SCAN": 15, "HISS": 15, "r²SCAN": 15}, "Huang_Rhys_factor": {"HSE06": 12.0, "DD-r²SCAN": 12.0, "HISS": 14.0, "r²SCAN": 10.0}}], "electron_capture": {"reaction": "As_Ga–Si_Ga(+3) + e⁻ → As_Ga–Si_Ga(+2)", "centre": "attractive", "energy_released_eV": {"HSE06": 1.2, "DD-r²SCAN": 1.27, "HISS": 1.4, "r²SCAN": 1.07}, "barrier_rests_on_an_extended_curve_in": "r²SCAN", "barrier_on_the_curves_eV": {"HSE06": "not found, as too few points count", "DD-r²SCAN": "not found, as too few points count", "HISS": "not found, as too few points count", "r²SCAN": 2.42}, "Marcus's_barrier_eV": {"HSE06": 1.27, "DD-r²SCAN": 1.46, "HISS": 1.39, "r²SCAN": 1.19}, "emitted_light_eV": {"HSE06": 1.01, "DD-r²SCAN": 1.08, "HISS": 1.18, "r²SCAN": 0.9}, "its_width_at_0_K_eV": {"HSE06": 0.13, "DD-r²SCAN": 0.13, "HISS": 0.13, "r²SCAN": 0.12}, "absorbed_light_that_frees_the_carrier_eV": {"HISS": 1.66}, "doubts_on_the_cross_section": "An attractive centre often captures much faster through its hydrogen-like states.", "direct_multiphonon_cross_section_at_300_K_cm²": {"r²SCAN": "under 1e-24"}, "in_HSE06": {"coupling_eV_per_u½Å": 0.037, "coupling_taken_at": "As_Ga–Si_Ga(+2)", "Sommerfeld_factor_at_300_K": 8.8}}, "hole_capture": {"reaction": "As_Ga–Si_Ga(+2) + h⁺ → As_Ga–Si_Ga(+3)", "centre": "repulsive", "energy_released_eV": {"HSE06": 0.15, "DD-r²SCAN": 0.08, "HISS": 0.32, "r²SCAN": -0.11}, "barrier_on_the_curves_eV": {"HSE06": 0.0, "DD-r²SCAN": 0.02, "HISS": 0.0, "r²SCAN": 0.11}, "Marcus's_barrier_eV": {"HSE06": 0.0, "DD-r²SCAN": 0.02, "HISS": 0.01, "r²SCAN": 0.11}, "emitted_light_eV": {"HISS": 0.06}, "absorbed_light_that_frees_the_carrier_eV": {"HSE06": 0.34, "DD-r²SCAN": 0.27, "HISS": 0.54, "r²SCAN": 0.06}, "direct_multiphonon_cross_section_at_300_K_cm²": {"HSE06": 1.2e-17, "DD-r²SCAN": 4.5e-18, "HISS": 2e-17}, "its_range_among_the_hybrids_in_decades": 0.6, "in_HSE06": {"coupling_eV_per_u½Å": 0.0035, "coupling_taken_at": "As_Ga–Si_Ga(+3)", "Sommerfeld_factor_at_300_K": 0.019, "coefficient_at_300_K_cm³_per_s": 1.8e-10, "cross_section_cm²": {"150 K": 4.7e-18, "450 K": 1.6e-17}, "its_activation_energy_near_300_K_eV": 0.02}}, "agreement_between_methods": {"the_level_lies": {"in the gap's lower half": "HSE06, DD-r²SCAN and HISS", "outside the gap": "r²SCAN"}, "the_electron's_capture_is": {"inverted": "HSE06, DD-r²SCAN, HISS and r²SCAN"}, "the_hole's_capture_is": {"not inverted": "HSE06, DD-r²SCAN and r²SCAN", "inverted": "HISS"}, "range_of_λ_among_the_hybrids_as_percent_of_its_mean": 22}, "atoms_in_HSE06": {"orbital_that_takes_the_carrier": "By Löwdin's projections at x = 0.5 and one k-point, which can make like atoms differ, it has 20% on As5 (mostly p), 17% on As1 (mostly s), 14% on As8 (mostly p), 10% on As6 (mostly p) and 9% on As7 (mostly p), and 9% on the half of the atoms that is furthest from the defect.", "bonds_and_near_distances_that_change_most_Å_from_+3_to_+2": ["As5–As1 2.505 → 2.646", "As5–Si1 2.441 → 2.371", "Ga1–As8 2.527 → 2.470", "Ga2–As5 2.556 → 2.500", "As5–Ga3 2.554 → 2.503", "As8–As1 2.481 → 2.526"], "columns": "atom | place at x = 0, in Å from the defect's middle | move to x = 1, in Å | moments at x = 0 and 1, in μB | Bader charges likewise", "nearest_atoms": ["As1 | -1.42 -0.01 1.42 | -0.01 -0.04 0.03 | 0.00 0.10 | 0.04 0.15", "Si1 | 1.42 0.01 -1.42 | 0.04 -0.05 -0.04 | 0.00 0.03 | 1.20 1.31", "As2 | 2.81 1.35 -0.03 | -0.01 -0.01 -0.01 | 0.00 0.00 | -0.86 -0.87", "As3 | 0.03 1.35 -2.81 | 0.01 -0.01 0.01 | 0.00 0.00 | -0.86 -0.87", "As4 | 2.77 -1.42 -2.77 | 0.05 -0.01 -0.05 | 0.00 0.02 | -0.83 -0.87", "As5 | 0.04 -1.45 -0.03 | 0.09 -0.04 -0.10 | 0.00 0.23 | -0.56 -0.73", "As6 | 0.00 1.39 2.87 | -0.02 0.03 0.02 | 0.00 0.09 | -0.50 -0.57", "As7 | -2.87 1.40 0.00 | -0.01 0.01 0.03 | 0.00 0.08 | -0.50 -0.58", "As8 | -2.83 -1.46 2.84 | -0.08 0.00 0.07 | 0.00 0.14 | -0.50 -0.58", "Ga1 | -4.28 0.03 4.29 | -0.04 -0.01 0.04 | 0.00 0.02 | 0.81 0.81", "Ga2 | -1.49 -2.91 -1.47 | 0.06 0.01 -0.01 | 0.00 0.01 | 0.81 0.81", "Ga3 | 1.47 -2.91 1.50 | 0.00 0.01 -0.06 | 0.00 0.01 | 0.81 0.81"]}, "curves_in_HSE06": {"columns": "x | Q in u½Å | the cell's energy in eV above its own minimum, of As_Ga–Si_Ga(+3) | of As_Ga–Si_Ga(+2). Brackets mark a point that the curve leaves out, as one charge's electrons are changing their state there or before it, and a dash one that wasn't obtained.", "points": ["-3.28 | -8.32 | 2.627 | (3.497)", "-2.48 | -6.30 | 1.423 | (2.209)", "-1.68 | -4.27 | 0.620 | 1.268", "-0.85 | -2.15 | 0.149 | 0.592", "0.00 | 0.00 | 0.000 | 0.174", "0.25 | 0.64 | 0.012 | 0.098", "0.50 | 1.27 | 0.049 | 0.044", "0.75 | 1.91 | 0.108 | 0.011", "1.00 | 2.54 | 0.190 | 0.000", "1.90 | 4.82 | 0.654 | 0.141", "2.85 | 7.24 | (1.368) | 0.600", "3.83 | 9.72 | (2.175) | 1.398", "4.86 | 12.35 | – | 2.579"]}, "host_crystal": {"primitive_cell_Å": ["2.8340 -2.8341 0.0000", "-2.8340 0.0000 -2.8340", "2.8340 2.8341 0.0000"], "supercell_matrix": [[3, 6, 3], [3, 0, 3], [3, 0, -3]], "nearest_image_Å": 17, "means_over_directions_in_r²SCAN": {"optical_permittivity": 11.67, "static_permittivity": 13.6, "mean_longitudinal_optical_phonon_meV": 36}, "masses_of_one_band_and_valley_in_HSE06": {"electron": {"density_of_states": 0.061, "harmonic_mean": 0.061}, "hole": {"density_of_states": 0.58, "harmonic_mean": 0.13}}}, "notes_on_the_results": {"notes_with_values_in_HSE06_unless_they_name_another_method": ["In the search for starts this pair at +3 and +2 lay above its separated parts at every Fermi level, so there it isn't bound, and would last only while they can't move.", "In r²SCAN the level lies outside the gap, so one of the two charges would give up its carrier to a band.", "In this host bonds that should be equal can come out slightly unequal. "]}, "run_times": ["HSE06 relaxation and search for lower electronic states in our DFT code, 3 runs (216 atoms): 22 to 34 s each on one H100.", "HSE06 in our DFT code: both charges' relaxations, the points of both curves, and the searches for lower electronic states (216 atoms): 318 s on one H100.", "HSE06 relaxation of the perfect supercell, and band edges in the primitive cell, in our DFT code (216 atoms): 13 s on one H200.", "HSE06 electron–phonon couplings with the band edges in our DFT code (216 atoms): 175 s on one H100.", "DD-r²SCAN in our DFT code: both charges' relaxations, the points of both curves, and the searches for lower electronic states (216 atoms): 329 s on one H100.", "DD-r²SCAN relaxation of the perfect supercell, and band edges in the primitive cell, in our DFT code (216 atoms): 17 s on one H100.", "HISS in our DFT code: both charges' relaxations, the points of both curves, and the searches for lower electronic states (216 atoms): 283 s on one H100.", "HISS relaxation of the perfect supercell, and band edges in the primitive cell, in our DFT code (216 atoms): 24 s on one H100.", "r²SCAN in our DFT code: both charges' relaxations, the points of both curves, and the searches for lower electronic states (216 atoms): 2,037 s on 32 vCPUs (AMD EPYC 9755).", "r²SCAN relaxation of the perfect supercell, and band edges in the primitive cell, in our DFT code (216 atoms): 34 s on 32 vCPUs (AMD EPYC)."]}